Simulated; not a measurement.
{"formula": "NaSrCrH6", "space_group": "F-43m", "property": "electric field gradients and quadrupole couplings", "method": {"name": "r²SCAN", "program": "dft", "known_error": "In our tests on 74 crystals, none a known magnet or with a U, 83 quadrupole couplings lay typically 10% from the measured ones, but small ones can be far off, and in four salts with nearly degenerate d orbitals Fe's Mössbauer splittings were mostly 1.6 to 3 times too large."}, "notes": ["The gradients are for atoms at rest. Vzz is the tensor's principal value of largest size. A coupling is the size of eQVzz/h, for the isotope's tabulated quadrupole moment Q (Stone, IAEA, INDC(NDS)-0833, 2021).", "The gradients are those of the magnetic state, whose order, uneven filling of the orbitals or slight distortion can give a site a gradient or an asymmetry that the structure's symmetry forbids. Where it makes a site's atoms differ, the largest is given. An NQR line leaves out the hyperfine field of that order, which would split it.", "Our tests had no ²H.", "The remaining notes are on the crystal's structure and ground state.", "r²SCAN can choose the wrong magnetic order, or give one to a crystal that really has none."], "caution": "The crystal's structure or ground state is in some doubt; see the notes after the results.", "structure": {"cell": {"a": 7.493}, "sites": [["Na", "4a", 0, 0, 0], ["Sr", "4b", 0.5, 0.5, 0.5], ["Cr", "4c", 0.25, 0.25, 0.25], ["H", "24g", 0.0214, 0.25, 0.25]], "relaxed_in": "r²SCAN", "starting_structure": "a calculated one, made by putting other elements into a structure from the Materials Project or the Crystallography Open Database and relaxing it with the learned potential PET-OMat"}, "values": {"sites": {"Na": {"Vzz_1e21_V_per_m2": 0.0}, "Sr": {"Vzz_1e21_V_per_m2": 0.02, "asymmetry": 0.0, "isotope": "87Sr", "quadrupole_coupling_size_MHz": 0.147, "highest_NQR_line_MHz": 0.024}, "Cr": {"Vzz_1e21_V_per_m2": 0.009, "asymmetry": 0.0, "isotope": "53Cr", "quadrupole_coupling_size_MHz": 0.033, "highest_NQR_line_MHz": 0.017}, "H": {"Vzz_1e21_V_per_m2": 0.6, "asymmetry": 0.34, "Vzz_axis": "along ⟨100⟩ (towards a neighbouring Cr)", "isotope": "2H", "quadrupole_coupling_size_MHz": 0.041, "highest_NQR_line_MHz": 0.035}}}, "ground_state": {"method": "r²SCAN", "program": "dft", "energy_above_hull_meV_per_atom": 0, "magnetic_order": "antiferromagnetic"}, "notes_on_the_results": {"notes": ["The remaining notes are on the crystal's structure and ground state.", "Without a U, the gap in r²SCAN of a compound with moments on an open d shell can be several times too narrow."]}, "run_times": {"this_property": ["r²SCAN single point with electric field gradients (18 atoms, 256 k-points, spin-polarised): 9 s on 16 vCPUs (Intel Xeon)."]}}